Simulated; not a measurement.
{"formula": "MnCr3(PO4)6", "space_group": "P1", "property": "relaxed structure and formation energy", "method": {"name": "r²SCAN+U (U = 1.7 eV on Mn and 1 eV on Cr)", "program": "dft", "known_error": "On oxides and halides with a U in our tests, it missed measured formation enthalpies by 0.03 eV per atom and volumes by 1% on average. Its competing phases and elements may have used any of our builds. Put on one zero, their energies agreed within 0.13 meV per atom in nine of ten, but about one magnetic run in fifty ended in another state."}, "notes": ["The hull is built from a list of measured and predicted phases of these elements, in the same method. Most of those were relaxed by a learned potential and then loosely by DFT, which in a few left the potential's cell as it was.", "The energies of the metals with a U, and of O₂, F₂ and Cl₂, each have a shift that is fitted to measured formation enthalpies.", "A label such as Cr1 counts that element's sites, in the structure's order.", "The formation energy is relative to Mn's fitted energy, Cr's fitted energy, black P (measured enthalpies usually start from red P or else from white P, which lies higher) and O₂'s fitted energy.", "In our tests on oxides, the gap in r²SCAN with a U missed measured ones by 0.5 eV on average, and was about as often too wide as too narrow.", "r²SCAN+U can choose the wrong magnetic order, or give one to a crystal that really has none.", "With a U, an order of the d orbitals can distort a crystal far more than it really does."], "caution": "Some of these results are doubtful; see the notes after them.", "values": {"formation_energy_eV_per_atom": -2.143, "energy_above_hull_meV_per_atom": 73, "band_gap_eV": 0.16, "gap_is_direct": false, "least_direct_gap_eV": 0.18, "density_g_per_cm3": 3.15, "volume_Å3_per_atom": 12.1, "magnetic_order": "ferromagnetic", "kind_of_order_is_decided_in_this_method": true, "net_moment_μB_per_formula_unit": 7.0, "dimensions_of_bonding": 3, "is_polar": true, "nearest_neighbours_Å": {"P–O": 1.52, "Cr–O": 1.78, "Mn–O": 1.87}, "neighbours": {"Mn": "6 O (3 at 1.87, 2 at 1.90 and 1 at 1.91 Å) [MnO₆ octahedron]", "Cr1 and Cr2": "6 O at 1.78 to 1.88 Å [CrO₆ octahedron, angles 86 to 94°]", "Cr3": "6 O at 1.86 to 1.92 Å [CrO₆ octahedron, angles 87 to 94°]", "P1, P2, P3, P4, P5 and P6": "4 O at 1.52 to 1.56 Å", "O1, O3, O6, O7, O8, O9, O10, O11, O12, O13, O14, O15, O16, O17, O20, O22, O23 and O24": "1 P at 1.52 to 1.56 Å and 1 Cr at 1.78 to 1.92 Å (P–O–Cr 136 to 157°)", "O2, O4, O5, O18, O19 and O21": "1 P at 1.52 to 1.53 Å and 1 Mn at 1.87 to 1.91 Å (P–O–Mn 136 to 142°)"}, "lowest_mixture_of_other_formulas": [{"formula": "CrPO4", "space_group": "Imma", "share_of_atoms": 0.353, "formation_energy_eV_per_atom": -2.47, "structure_is_from": "the Materials Project"}, {"formula": "MnP2O7", "space_group": "P-1", "share_of_atoms": 0.294, "formation_energy_eV_per_atom": -2.249, "structure_is_from": "the Materials Project"}, {"formula": "Cr2P4O13", "space_group": "P2_1/c", "share_of_atoms": 0.279, "formation_energy_eV_per_atom": -2.445, "structure_is_from": "the Materials Project"}, {"formula": "O2", "share_of_atoms": 0.073}], "energy_above_that_mixture_meV_per_atom": 73}, "structure": {"cell": {"a": 8.146, "b": 8.161, "c": 8.529, "alpha": 118.24, "beta": 90.29, "gamma": 119.82}, "sites": [["Mn", "1a", 0, 0, 0], ["Cr", "1a", 0.2133, 0.4328, 0.6466], ["Cr", "1a", 0.4924, 0.9855, 0.4815], ["Cr", "1a", 0.7077, 0.4198, 0.1285], ["P", "1a", 0.105, 0.4874, 0.306], ["P", "1a", 0.3211, 0.2076, 0.8128], ["P", "1a", 0.3801, 0.2056, 0.3112], ["P", "1a", 0.6044, 0.9268, 0.8165], ["P", "1a", 0.82, 0.9284, 0.3096], ["P", "1a", 0.8859, 0.4938, 0.8172], ["O", "1a", 0.0919, 0.5456, 0.7903], ["O", "1a", 0.1298, 0.3134, 0.1479], ["O", "1a", 0.1634, 0.5175, 0.4926], ["O", "1a", 0.1742, 0.0368, 0.8545], ["O", "1a", 0.1802, 0.0166, 0.1541], ["O", "1a", 0.245, 0.3375, 0.7961], ["O", "1a", 0.2507, 0.7111, 0.3258], ["O", "1a", 0.3452, 0.076, 0.625], ["O", "1a", 0.3487, 0.3335, 0.4964], ["O", "1a", 0.4584, 0.7028, 0.7982], ["O", "1a", 0.4613, 0.0825, 0.3359], ["O", "1a", 0.5283, 0.3888, 0.9639], ["O", "1a", 0.5308, 0.3776, 0.2732], ["O", "1a", 0.5421, 0.8995, 0.6291], ["O", "1a", 0.5789, 0.1007, 0.9711], ["O", "1a", 0.6123, 0.8701, 0.3248], ["O", "1a", 0.7291, 0.2756, 0.6353], ["O", "1a", 0.8147, 0.9829, 0.8449], ["O", "1a", 0.8318, 0.9621, 0.1467], ["O", "1a", 0.8346, 0.7364, 0.2773], ["O", "1a", 0.8682, 0.6812, 0.8431], ["O", "1a", 0.8827, 0.4647, 0.9804], ["O", "1a", 0.8918, 0.4261, 0.2678], ["O", "1a", 0.9768, 0.1424, 0.4951]], "relaxed_in": "r²SCAN+U (U = 1.7 eV on Mn and 1 eV on Cr)", "before_relaxation": {"source": "a calculated one from the Materials Project", "space_group": "R3", "cell": {"a": 8.519, "c": 21.691}, "sites": [["Mn", "3a", 0, 0, 0], ["Cr", "3a", 0, 0, 0.2135], ["Cr", "3a", 0, 0, 0.4986], ["Cr", "3a", 0, 0, 0.7128], ["P", "9b", 0.0001, 0.2826, 0.1054], ["P", "9b", 0.0025, 0.7161, 0.606], ["O", "9b", 0.026, 0.8333, 0.2666], ["O", "9b", 0.0274, 0.1931, 0.7665], ["O", "9b", 0.0291, 0.8283, 0.5476], ["O", "9b", 0.0341, 0.2025, 0.0468], ["O", "9b", 0.161, 0.6948, 0.3309], ["O", "9b", 0.1635, 0.467, 0.8305], ["O", "9b", 0.1668, 0.4735, 0.1114], ["O", "9b", 0.1718, 0.696, 0.6109]]}}, "notes_on_the_results": {"notes": ["DFT reaches this structure both by itself and after a learned potential has taken the relaxation's first steps. No distortion of lower symmetry was looked for, except any that an order of spins or orbitals brings, so the crystal may be unstable against one.", "The crystal's relaxation began in space group R3 with 34 atoms in the primitive cell, and didn't keep that symmetry.", "Through its 6 O, Mn shares corners with 6 P. Through its 6 O, each Cr shares corners with 6 P. Through its 4 O, each P shares corners with 1 Mn and 3 Cr.", "No other structure of this formula was found to lie lower.", "The starting structure's symmetry leaves electrons in a partly filled degenerate level, so strains that split it were tried too, and led to this state.", "Occupations of the d shells' natural orbitals, out of 1 for each spin, with U = 1 eV on Cr and 1.7 eV on Mn: Mn, majority 0.99 × 3, 0.47, 0.46 and minority 0.30 × 2, 0.13, 0.12 × 2; Cr1, majority 0.92, 0.62, 0.54, 0.40, 0.37 and minority 0.34, 0.33, 0.23, 0.22, 0.18; Cr2, majority 0.92, 0.64, 0.57, 0.39, 0.37 and minority 0.33, 0.32, 0.22, 0.20, 0.17; Cr3, majority 0.94, 0.92, 0.46, 0.37, 0.35 and minority 0.31, 0.29, 0.18, 0.13 × 2.", "The electrons with a U may settle in several states, and this is the lowest that a search found in this cell. The orbitals with a U have less symmetry than the starting structure, and the atoms were free to follow.", "The band gap is indirect, from a point near k = (0.21, 0.16, −0.59) to a point near k = (0.29, −0.24, 0.14). Both edges of the gap belong to the majority spin. The least direct gap within one spin lies at a point near k = (0.22, 0.19, −0.59). Here k is in the reciprocal axes of the conventional cell."]}, "run_times": {"relaxation_and_ground_state": ["The learned potential PET-OMat, first guess at the structure, which DFT may not use (34 atoms): 17 s on 4 vCPUs (AMD EPYC).", "r²SCAN+U single point, 84 runs: from 11 s (34 atoms, 3×3×3 k-mesh, spin-polarised) to 4.0 min (68 atoms, 64 k-points, spin-polarised) on 16 vCPUs, summing to 70 min.", "r²SCAN+U search for the lowest filling of the orbitals, 4 runs (34 atoms, spin-polarised, light settings): from 67 s to 5.3 min (both of those: 8 k-points) on 4 vCPUs, summing to 15 min.", "r²SCAN+U relaxation, 14 runs (spin-polarised): from 34 s (34 atoms, 4×4×4 k-mesh, 7 steps) to 17 min (68 atoms, 60 k-points, 17 steps) on 16 vCPUs (AMD EPYC), summing to 51 min.", "r²SCAN+U single point (34 atoms, 4×4×4 k-mesh, spin-polarised, light settings): 53 s on 16 vCPUs (AMD EPYC).", "r²SCAN+U single point with band energies, 3 runs (34 atoms, 120 k-points, spin-polarised): from 98 s (bands at 30 k-points) to 2.8 min (bands at 231 k-points) on 16 vCPUs (AMD EPYC), summing to 6.2 min.", "Together these used 35 vCPU-hours."]}}